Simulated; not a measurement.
{"formula": "Zn4B6O13", "space_group": "I-43m", "property": "point defect", "of": {"defect": "Zn vacancy"}, "method": {"name": "r²SCAN supercell at one k-point, searched from several starting structures in PBEsol, corrected for its size, and set against HSE06's band edges", "program": "VASP 6.6.1, with our DFT code for the band edges and the permittivity, and pydefect 0.10.1 for the correction", "known_error": "This sort of defect wasn't checked systematically, but donors' levels deeper than 0.1 eV were 0.4 eV from measured ones on average, and anion vacancies' 0.6 eV, and localised holes were up to 0.8 eV too deep; formation energies were 0.5 eV off for Schottky and Frenkel pairs, nearly all in halides, and a like calculation of neutral oxygen vacancies was 0.8 eV off."}, "notes": ["At a charge of 0 or above, the vacancy's holes can bond the anions around it in many ways. So further starting structures brought those anions together, or moved one towards the empty site. The most promising new structures, if any, were also relaxed in r²SCAN, and count where it finds them clearly lower. A still lower one isn't ruled out.", "The remaining notes are on the crystal's structure and ground state.", "The gap in r²SCAN is typically 20 to 30% too narrow, by our tests."], "caution": "Some of these results are doubtful; see the notes after them.", "values": {"host_band_gap_eV": 5.48, "stable_charges": [2, 1, -1, -2], "transition_levels": [{"charges": "+2/+1", "above_valence_band_eV": 0.71, "below_conduction_band_eV": 4.77}, {"charges": "+1/-1", "above_valence_band_eV": null, "below_conduction_band_eV": null}, {"charges": "-1/-2", "above_valence_band_eV": 2.63, "below_conduction_band_eV": 2.85, "kind": "hole localised at the defect"}], "formation_energy_with_fermi_level_at_valence_band_top_eV": {"+2": 2.02, "+1": 2.73, "0": 4.15, "-1": 5.17, "-2": 7.8}, "formation_energy_with_fermi_level_in_mid_gap_eV": 2.32, "growth_for_these_energies": {"favours_the_defect": "most", "chemical_potentials_from_elements_at_0_K_eV": {"Zn": -2.55}, "in_equilibrium_with": ["O₂ gas at 1000 K and 1 bar", "solid ZnB₄O₇ from the Materials Project"]}, "opposite_growth": {"chemical_potentials_from_elements_at_0_K_eV": {"Zn": 0.0}, "in_equilibrium_with": ["elemental Zn"], "adds_to_formation_energy_eV": 2.55}, "unpaired_electrons": {"+2": 2, "+1": 1, "-1": 1, "-2": 0}, "capture_of_a_carrier": {"charge_before": -1, "captures": "electron", "zero_phonon_line_eV": 2.85, "relaxation_energy_eV": 1.45, "mean_phonon_energy_meV": 112, "huang_rhys_factor": 12.9, "classical_barrier_to_nonradiative_capture_eV": 0.34, "emission_peak_if_radiative_eV": 1.4, "emission_width_at_300_K_eV": 0.96}}, "structure": {"cell": {"a": 7.462}, "sites": [["Zn", "8c", 0.1527, 0.1527, 0.1527], ["B", "12d", 0.25, 0.5, 0], ["O", "2a", 0, 0, 0], ["O", "24g", 0.14, 0.14, 0.4151]], "relaxed_in": "r²SCAN", "starting_structure": "a measured one from the Crystallography Open Database"}, "ground_state": {"method": "r²SCAN", "program": "our DFT code", "energy_above_hull_meV_per_atom": 0, "magnetic_order": "none"}, "notes_on_the_results": {"notes": ["Charges from +4 to −2 were calculated, in a supercell of 92 atoms whose images lie 10.6 Å apart. There, at one mean-value k-point, away from Γ, VASP relaxed 46 defect structures with PBEsol, and then, with r²SCAN, the best at each charge that the defect held. A relaxation stops, often at its first step in the second functional, once it is predicted to gain under 4 meV more in the first or 8 meV in the second, and that gain is counted. One that runs out of steps may have up to 50 meV left. The size correction (after Kumagai and Oba) uses a static permittivity of 7.3.", "Aligned by the mean electrostatic potential, HSE06's valence-band top lies 0.92 eV below r²SCAN's, and its conduction-band bottom 0.46 eV above r²SCAN's, whose gap is 4.10 eV with the supercell's settings. Unless it is said below, a deep level stays put while those edges move, so its depth changes by that edge's shift.", "The level (+1/−1) isn't settled, since if the localised hole comes out too deep, it comes out too near the valence band. The crossing (+1/−2) doesn't depend on that, and lies 1.69 eV above the valence-band top. At the level (−1/−2) the hole is localised on a single O (one with 2 B neighbours). Its energy is taken from the orbital that it empties, in the distorted cell with that orbital filled, since r²SCAN would spread it out, and moves with the valence-band top from r²SCAN to HSE06.", "At a charge of −2, its 4 nearest O (at first 1.97 Å away) move by up to 0.3 Å outwards. At a charge of +1, with one unpaired electron and 90% of the atoms' spin on two O, its 4 nearest O (at first 1.97 Å away) move by up to 0.2 Å outwards and 0.3 Å inwards, and two O have formed a bond of 1.34 Å. At a charge of +2, with two unpaired electrons and 71% of the atoms' spin on two O, one O atom nearby moves 1.5 Å, and then has 1 O at 1.28 Å. At a charge of −1 the defect has the localised hole. 75% of its orbital is on one O, with 16% in all on two more O nearby. The first O's 2 bonds to B, of 1.41 Å, lengthen by 0.11 Å. The O moves 0.23 Å relative to those neighbours.", "At a charge of −1 the defect can capture an electron from the conduction-band bottom, which frees 2.85 eV. The atoms then move, by 1.7 amu^½ Å in mass-weighted distance, and give 1.45 eV to phonons, so the emission peaks at 1.40 eV. Of that relaxation, 0.37 eV is the correction for the cell's size, mostly for the ions' polarisation beyond it. The motion and its forces are only those within the cell. By the forces that set off that motion, the phonons' mean energy is 112 meV, and so the Huang–Rhys factor is 13. That makes the band 0.95 eV wide at half its height in the cold, and 0.96 eV at 300 K. The two states' parabolas cross 0.34 eV up, which is the classical barrier to capture without light. Any error in HSE06's gap passes into these energies. Stiff modes rule the phonons' mean energy, so the Huang–Rhys factor is a lower bound. In our tests in GaN, this method's emission peaks were 0.15 to 0.9 eV too low.", "These further numbers aren't settled. A state at a charge of +3 isn't counted, since this method can't put a further, loosely held hole on the same footing as the trapped first one. If it is counted, then by r²SCAN's own states, at +4, +3, +2, +1, 0, −1 and −2, without the trapped one, (+3/+2) lies 0.14 eV above the valence-band top.", "By this method a hole also traps itself in the perfect crystal, by 0.63 eV, so no more than the rest of its depth binds it to the defect.", "These numbers aren't settled, and are only for information. Counted from the valence-band top, the runs put the level (+1/−1) at 1.22 eV.", "O₂ is taken as no richer than at 1000 K and 1 bar, and all else is at 0 K. With the Fermi level less than 1.58 eV below the conduction-band bottom its energy is below zero, so it would form until it had pushed the Fermi level back.", "The level (+2/+1) lies inside r²SCAN's own valence band, and would leave the gap if it moved with that edge to HSE06's. By this method, the last hole at a charge of +2 is bound hardly more deeply, if at all, than one that traps itself in the perfect crystal, which gains 0.63 eV with its self-interaction avoided. So it may belong or pass to the host, and that charge may not be stable. Each charge's spin was chosen at a k-point that splits degenerate levels, and in PBEsol unless another came close there, so a higher one may be the true one. Only the nearest neighbours are listed, so longer bonds may be left out. HSE06 often makes so wide a gap too narrow, by a few tenths of an eV or, in the widest, by over 2 eV, so levels may lie further from one edge or both than is given, and one just inside the true gap may be missed. The edges' error also passes into the formation energies of charged states, and of those with a shallow or localised carrier."]}, "run_times": {"this_property": ["Our DFT code, r²SCAN single point (23 atoms, 4×4×4 k-mesh): 10 s on 4 vCPUs (AMD EPYC).", "Our DFT code, HSE06 single point with band energies (23 atoms, 3×3×3 k-mesh, bands at 1 k-point): 18 s on 16 vCPUs (AMD EPYC).", "Our DFT code, r²SCAN single point with band energies (23 atoms, 5×5×5 k-mesh, bands at 4 k-points): 12 s on 4 vCPUs (AMD EPYC).", "Our DFT code, r²SCAN DFPT Γ-point phonons, permittivity and Born charges with their ground state (23 atoms, 4×4×4 k-mesh, further k-points of its own for the field's response): 81 s on 4 vCPUs (AMD EPYC 9R45).", "pydefect, finite-size charge corrections, 56 runs: 1 to 4 s each on 4 vCPUs, summing to 2.1 min.", "Its runs, timed or not, include those on the perfect crystal, and any on an element, but not those behind its hull of competing phases."]}}